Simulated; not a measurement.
{"formula": "Ca2LaPt", "space_group": "Cmcm", "property": "relaxed structure and formation energy", "method": {"name": "r²SCAN", "program": "our DFT code", "known_error": "On layered and molecular crystals in our tests, it missed measured formation enthalpies by 0.09 eV per atom on average, and without dispersion forces made volumes 4% too large. Its competing phases and elements may have used any of our builds. Put on one zero, their energies agreed within 0.13 meV per atom in nine of ten, but about one magnetic run in fifty ended in another state."}, "notes": ["A learned potential took the relaxation's first steps, and DFT finished it. No distortion of lower symmetry was looked for, except any that an order of spins or orbitals brings, so the crystal may be unstable against one.", "The values with spin–orbit coupling rest on a further run, with no atom moved and the spins started along c. All the others leave it out. In our tests on six compounds, our DFT code and VASP differed by 0.01 eV per atom on average in the coupling's effect on the formation energy.", "The hull is built from a list of measured and predicted phases of these elements, in the same method. Most of those were relaxed by a learned potential and then loosely by DFT, which in a few left the potential's cell as it was.", "In our tests the cohesive energies of 22 transition metals missed by 0.4 eV per atom on average, and a compound carries its elements' errors in proportion.", "The states at the Fermi level are averaged over about 0.1 eV.", "The formation energy is relative to fcc Ca, double hcp La and fcc Pt.", "Our list of phases has no other structure of this formula, so none was compared."], "caution": "Some of these results are doubtful; see the notes after them.", "structure": {"cell": {"a": 4.007, "b": 13.044, "c": 9.831}, "sites": [["Ca", "8f", 0, 0.1487, 0.0712], ["La", "4c", 0, 0.4184, 0.25], ["Pt", "4c", 0, 0.764, 0.25]], "relaxed_in": "r²SCAN", "before_relaxation": {"source": "a calculated one from the Alexandria database", "space_group": "Cmcm", "cell": {"a": 4.046, "b": 12.898, "c": 9.8}, "sites": [["Ca", "8f", 0, 0.1475, 0.0683], ["La", "4c", 0, 0.4189, 0.25], ["Pt", "4c", 0, 0.7628, 0.25]]}}, "values": {"formation_energy_eV_per_atom": -0.635, "energy_above_hull_meV_per_atom": 40, "cohesive_energy_eV_per_atom": 4.08, "band_gap_eV": 0.0, "states_at_fermi_level_per_eV_per_atom": 0.93, "unenhanced_sommerfeld_coefficient_mJ_per_K2_per_mol_of_atoms": 2.19, "density_g_per_cm3": 5.35, "volume_Å3_per_atom": 32.11, "magnetic_order": "ferromagnetic", "kind_of_order_is_decided_in_this_method": false, "net_moment_μB_per_formula_unit": 0.52, "formation_energy_with_spin_orbit_eV_per_atom": -0.619, "band_gap_with_spin_orbit_eV": 0.0, "states_at_fermi_level_with_spin_orbit_per_eV_per_atom": 0.95, "dimensions_of_bonding": 2, "is_polar": false, "nearest_neighbours_Å": {"La–Pt": 2.84, "Ca–Pt": 3.06}, "neighbours": {"Ca": "3 Pt (2 at 3.06 and 1 at 3.36 Å), 3 Ca (1 at 3.52 and 2 at 3.60 Å) and 5 La (2 at 3.84, 1 at 3.93 and 2 at 4.02 Å) [3 more Ca at 4.01 to 4.12 Å]", "La": "2 Pt at 2.84 Å (90° apart), 10 Ca (4 at 3.84, 2 at 3.93 and 4 at 4.02 Å) and 2 La at 4.01 Å", "Pt": "2 La at 2.84 Å and 6 Ca (4 at 3.06 and 2 at 3.36 Å)"}, "lowest_mixture_of_other_formulas": [{"formula": "Ca4LaPt2", "space_group": "C2/c", "share_of_atoms": 0.636, "formation_energy_eV_per_atom": -0.759, "structure_is_from": "our own calculations"}, {"formula": "La7Pt3", "space_group": "P6_3mc", "share_of_atoms": 0.227, "formation_energy_eV_per_atom": -0.844, "structure_is_from": "the Materials Project"}, {"formula": "Ca", "share_of_atoms": 0.136}], "energy_above_that_mixture_meV_per_atom": 40}, "notes_on_the_results": {"notes": ["The strongest bonds, judged by their lengths, form layers, and the shortest contact between those is Ca–La at 4.02 Å.", "The relaxed crystal is itself among the listed phases, one from Alexandria.", "The magnetic order is undecided, since a rougher run with opposed spins, which are slight within the atomic spheres, ended near or below parallel spins and wasn't followed up. DFT often gives a metal weak moments that the real one lacks, so this one's may not be real."]}, "run_times": {"relaxation_and_ground_state": ["The learned potential PET-MAD, first guess at the structure, which DFT may not use (8 atoms): 22 s on 4 vCPUs (Intel Xeon).", "Our DFT code, r²SCAN single point, 7 runs (8 atoms): from 14 s (144 k-points, light settings) to 2.0 min (144 k-points, spin-polarised, light settings) on 4 vCPUs (Intel Xeon), summing to 7.2 min.", "Our DFT code, r²SCAN single point, 3 runs (spin-polarised): from 16 s (16 atoms, 72 k-points, light settings) to 24 s (8 atoms, 384 k-points) on 16 vCPUs (AMD EPYC), summing to 59 s.", "Our DFT code, r²SCAN relaxation, 2 runs (8 atoms, 162 k-points, 4 steps): 7 s and 30 s (spin-polarised) on 16 vCPUs.", "Our DFT code, r²SCAN single point with band energies (8 atoms, 384 k-points, bands at 168 k-points, spin-polarised): 40 s on 16 vCPUs (AMD EPYC).", "Our DFT code, r²SCAN single point with density of states (8 atoms, 96 k-points, 768-point k-mesh for the density of states, spin-polarised): 20 s on 16 vCPUs (Intel Xeon).", "Our DFT code, r²SCAN+SOC single point with density of states (8 atoms, 96 k-points, 768-point k-mesh for the density of states): 59 s on 16 vCPUs (AMD EPYC).", "Together these used 88 vCPU-minutes."]}}